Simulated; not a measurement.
{"formula": "Sr3Pt2Sn7", "space_group": "Cmmm", "property": "optical response and colour of a metal", "method": {"name": "r²SCAN", "program": "dft", "known_error": "In our tests on 21 metals, its reflectance near 633 nm missed the measured one by 4 percentage points in the median, but by 19 to 28 in copper, TiN and AuAl₂, and in an earlier test by 38 in VN."}, "notes": ["The spectrum is that of independent particles, without local fields or spin–orbit coupling. The free electrons' damping isn't calculated, but taken as 0.1 eV. The transitions between bands are smeared by 0.1 eV, and their lifetimes, which would smooth peaks and dips, are left out.", "A reflectance is a flat surface's at normal incidence, and the colour is that of its mirror reflection in daylight. They and ε are means over polarisations. The film is free-standing and has that mean ε, and the sunlight is AM1.5G. The sphere is far smaller than the wavelength, and a value for a range is a mean over photon energy. The dip is the lowest clear local minimum from 390 to 750 nm, and its place is only rough.", "The lowest plasmon is taken as the first energy at which ε₁ rises through zero with an ε₂ under 2, or under 5 if that zero is sharp. The strongest peak of energy loss can lie far higher. Over 8 eV ε₁ often grazes zero, so the plasmon can be many eV wide, and another zero could have counted. Its energy hasn't been tested against measurement."], "structure": {"cell": {"a": 4.723, "b": 28.755, "c": 4.771}, "sites": [["Sr", "2a", 0, 0, 0], ["Sr", "4j", 0, 0.3194, 0.5], ["Pt", "4i", 0, 0.1302, 0], ["Sn", "2c", 0.5, 0, 0.5], ["Sn", "4i", 0, 0.2211, 0], ["Sn", "4i", 0, 0.4148, 0], ["Sn", "4j", 0, 0.0852, 0.5]], "relaxed_in": "r²SCAN", "starting_structure": "a calculated one from the Alexandria database"}, "values": {"unscreened_plasma_energy_of_free_electrons_eV": 4.29, "least_unscreened_plasma_energy_over_polarisations_eV": 2.79, "polarisation_of_plasmon_and_onset": "along c", "lowest_plasmon_eV": 12.29, "interband_onset_eV": null, "reflectance_percent": {"450 nm": 45, "550 nm": 54, "633 nm": 59, "650 nm": 60}, "permittivity_at_633_nm": {"ε1": -5.8, "ε2": 16}, "dip_in_reflectance": {"wavelength_nm": 450, "reflectance_percent": 45}, "interband_ε2": {"0.5 eV": 63, "0.75 eV": 36, "1 eV": 28, "1.25 eV": 28, "1.5 eV": 25, "2 eV": 16, "3 eV": 14, "5 eV": 5.8}, "plasmonic_quality_−ε1/ε2_at_633_nm": 0.36, "colour_CIELAB": {"L*": 79, "a*": 0, "b*": 8, "C*": 8}, "sunlight_absorbed_by_an_opaque_piece_percent": 39, "daylight_through_a_10_nm_film_percent": 29, "width_of_hyperbolic_range_eV": 0.0, "absorption_of_a_small_sphere_in_water_um2_per_um3": {"400 to 700 nm": 19, "700 to 1350 nm": 5.5}, "mean_interband_ε2_from_800_to_2500_nm": 33}, "ground_state": {"method": "r²SCAN", "program": "dft", "energy_above_hull_meV_per_atom": 43, "magnetic_order": "none"}, "notes_on_the_results": {"notes": ["The free electrons' plasma energy is 4.29 eV (4.8 along a, 2.8 along b and 5.0 along c). The plasmon is given for light polarised along c, where the crystal conducts best. That polarisation's ε₁ first rises through zero at 2.68 eV, but with an ε₂ of 9.1 that is too damped to count as a plasmon. The lowest zero that is sharp, or has little loss, is the plasmon at 12.29 eV.", "For light polarised along c, the ε₂ of the transitions between bands is already over 1 at 0.3 eV, the lowest energy that is looked at, so no onset is given. A clear window, in which it stays under 1 just above the plasmon, is looked for only where the plasmon lies under 5 eV.", "The absorption of a small sphere of it in water has no strong, clear peak between 0.5 and 5 eV, but rises to 89 μm² per μm³ by 5 eV. The sphere's plasmon needs ε₁ near −3.5 and a small ε₂.", "From 0.51 eV to 1.20 eV, ε₁ is negative for one polarisation and positive for another, and that is the widest of several such stretches. But to count as hyperbolic it has to be larger in size than ε₂ in both, and no such range is 0.05 eV wide. Within that stretch it comes nearest at 1.00 eV, where ε is −18 + 29i along a, 12 + 43i along b and −23 + 18i along c."]}, "run_times": {"this_property": ["r²SCAN single point with independent-particle optics (12 atoms, 243 k-points, 198 bands, k·p interpolation between the k-points): 3.5 min on 4 vCPUs (AMD EPYC)."]}}